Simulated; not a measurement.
{"formula": "Cs2LiRhH6", "space_group": "P-3m1", "property": "elastic stiffness", "method": {"name": "r²SCAN, from the stresses under strains of about 1% with the atoms relaxed, at 0 K", "program": "dft", "known_error": "In our tests of r²SCAN on semiconductors and insulators without moments, the bulk modulus was typically 6% from the measured one (167 crystals), and the shear modulus 4%, mostly too high (57)."}, "notes": ["The constants are the independent ones, in Voigt's notation, with x along a and y in the plane of a and b.", "The first three moduli are a polycrystal's, as Hill's means of Reuss's and Voigt's bounds, and they give the sound speeds and the Debye temperature. The hydrostatic bulk modulus is a single crystal's, in the limit of zero pressure. The minimum conductivity is Cahill's estimate of what vibrations alone would carry in the same solid fully disordered, at high temperature, and isn't the crystal's.", "An elastically stable crystal can still have unstable vibrations.", "The remaining notes are on the crystal's structure and ground state.", "The gap in r²SCAN is typically 20 to 30% too narrow, by our tests."], "caution": "Some of these results are doubtful; see the notes after them.", "values": {"bulk_modulus_GPa": 17.7, "shear_modulus_GPa": 10.2, "young_modulus_GPa": 25.6, "poisson_ratio": 0.26, "elastically_stable": true, "elastic_constants_GPa": {"C11": 34.6, "C12": 14.0, "C13": 0.7, "C33": 60.4, "C44": 5.9, "C14": 1.8}, "density_g_per_cm3": 3.79, "hydrostatic_bulk_modulus_GPa": 17.6, "bulk_modulus_bounds_GPa": [17.6, 17.8], "shear_modulus_bounds_GPa": [8.3, 12.0], "universal_anisotropy_index": 2.3, "bulk_over_shear_modulus": 1.74, "young_moduli_along_x_y_z_GPa": [27.8, 27.8, 60.4], "linear_compressibilities_along_x_y_z_per_TPa": [20.3, 20.3, 16.1], "longitudinal_sound_speed_km_per_s": 2.87, "transverse_sound_speed_km_per_s": 1.64, "mean_sound_speed_km_per_s": 1.82, "debye_temperature_K": 212, "minimum_lattice_thermal_conductivity_W_per_m_K": 0.52}, "structure": {"cell": {"a": 6.269, "c": 4.919}, "sites": [["Cs", "2d", "1/3", "2/3", 0.2383], ["Li", "1a", 0, 0, 0], ["Rh", "1b", 0, 0, 0.5], ["H", "6i", 0.1253, 0.8747, 0.6975]], "relaxed_in": "r²SCAN", "starting_structure": "a calculated one, made by putting other elements into a structure from the Materials Project or the Crystallography Open Database and relaxing it with the learned potential PET-OMat"}, "ground_state": {"method": "r²SCAN", "program": "dft", "energy_above_hull_meV_per_atom": 0, "magnetic_order": "none"}, "notes_on_the_results": {"notes": ["The crystal is so anisotropic that its polycrystal's shear modulus, and what follows from that, is only a rough guide."]}, "run_times": {"this_property": ["r²SCAN relaxation in a fixed cell for the elastic constants, 4 runs (10 atoms, 150 k-points, 3 steps): 6 to 10 s each on 16 vCPUs (Intel Xeon), summing to 31 s.", "r²SCAN relaxation in a fixed cell for the elastic constants (10 atoms, 150 k-points, 1 step): 9 s on 4 vCPUs (Intel Xeon).", "Together these used 8.9 vCPU-minutes."]}}